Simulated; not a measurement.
{"formula": "LaInO3", "space_group": "Pnma", "property": "point defect", "of": {"defect": "interstitial In"}, "method": {"name": "HSE06 supercell at one k-point, with the atoms held where r²SCAN left them after a search in PBEsol, and corrected for its size", "program": "VASP 6.6.1, with our DFT code for the band gap and the permittivities, and pydefect 0.10.1 for the correction", "known_error": "This sort of defect wasn't checked systematically, but donors' levels deeper than 0.1 eV were 0.3 eV from measured ones on average, and anion vacancies' 0.5 eV."}, "notes": ["Charges from +3 to +1 were calculated, in a supercell of 80 atoms whose images lie 11.5 Å apart. There, at one mean-value k-point, away from Γ, VASP relaxed eight defect structures with PBEsol, and then, with r²SCAN, the best at each charge that the defect held. A relaxation stops, often at its first step in the second functional, once it is predicted to gain under 4 meV more in the first or 8 meV in the second, and that gain is counted. One that runs out of steps may have up to 50 meV left. The size correction (after Kumagai and Oba) uses a static permittivity of 22 to 28 by axis.", "Only its likeliest places were calculated, so a lower one may have been missed. Only the nearest neighbours are listed, so longer bonds may be left out.", "The remaining notes are on the crystal's structure and ground state.", "The gap in r²SCAN is typically 20 to 30% too narrow, by our tests."], "caution": "Some of these results are doubtful; see the notes after them.", "structure": {"cell": {"a": 5.95, "b": 8.251, "c": 5.735}, "sites": [["La", "4c", 0.0533, 0.25, 0.4845], ["In", "4a", 0, 0, 0], ["O", "4c", 0.4552, 0.25, 0.6129], ["O", "8d", 0.1983, 0.5597, 0.696]], "relaxed_in": "r²SCAN", "starting_structure": "a measured one from the Crystallography Open Database"}, "values": {"host_band_gap_eV": 4.3, "stable_charges": null, "transition_levels": [{"charges": "+3/+1", "above_valence_band_eV": 3.03, "below_conduction_band_eV": 1.27}, {"charges": "+1/0", "above_valence_band_eV": null, "below_conduction_band_eV": null}]}, "ground_state": {"method": "r²SCAN", "program": "our DFT code", "energy_above_hull_meV_per_atom": 0, "magnetic_order": "none"}, "notes_on_the_results": {"notes": ["VASP then ran HSE06 on three of the defect's structures and on the perfect cell, with the atoms held. Those are the states that were stable in r²SCAN or might become so, and the hybrid hasn't tested any other charge. The valence-band top is the perfect cell's highest level, moved by r²SCAN's step from its k-point to the true top, and the gap of 4.3 eV is HSE06's by our DFT code.", "The study in r²SCAN has these doubts. No charge more negative than +1 was calculated. The defect may rearrange again to take more carriers, so which of those are stable isn't known. The hybrid ran only on its structures, so a level beside a charge of 0 isn't settled here either.", "As the Fermi level rises through the gap, the defect's charge seems to go from +3 to +1, then 0. (+3/+1) lies 3.03 eV above the valence-band top and 1.27 eV below the conduction-band bottom. It takes more than one electron at once (negative U), and there the charge +2 lies 0.31 eV higher. (+1/0) isn't settled: at a charge of 0, its electron might trap itself in so polar a crystal, and no distortion that would trap it was calculated. It isn't known whether the defect can turn negative.", "Counting from the valence-band top, the study from r²SCAN's energies, in the same gap, has (+3/+1) at 3.05 eV; (+1/0) not settled. Not all of that study's levels are settled.", "At a charge of +3, it has 5 O at 2.00 to 2.26 Å. At a charge of +1, it has 5 O at 2.10 to 2.55 Å and 1 In at 2.55 Å, and one In atom has moved 0.9 Å away from it.", "HSE06 often makes so wide a gap too narrow, by a few tenths of an eV or, in the widest, by over 2 eV, so levels may lie further from one edge or both than is given, and one just inside the true gap may be missed.", "The remaining notes are on the crystal's structure and ground state.", "Only estimates put some other structures of this formula higher, so one may still be lower. They rest partly on a stored DFT result in our DFT code's r²SCAN, and partly on structures that a learned potential relaxed, and DFT didn't."]}, "run_times": {"this_property": ["Our DFT code, r²SCAN single point (20 atoms, 36 k-points): 11 s on 4 vCPUs (Intel Xeon 6975P-C).", "Our DFT code, HSE06 single point with band energies (20 atoms, 24 k-points, bands at 2 k-points): 52 s on 16 vCPUs (AMD EPYC).", "Our DFT code, r²SCAN single point with band energies (20 atoms, 64 k-points, bands at 4 k-points): 9 s on 4 vCPUs (AMD EPYC 9R45).", "Our DFT code, r²SCAN DFPT Γ-point phonons, permittivity and Born charges with their ground state (20 atoms, 36 k-points, further k-points of its own for the field's response): 1.9 min on 4 vCPUs (AMD EPYC 9R45).", "pydefect, finite-size charge corrections, 14 runs: 2 to 3 s each on 4 vCPUs (AMD EPYC), summing to 31 s.", "Its runs, timed or not, include those on the perfect crystal, and the semilocal search for the defect's structures."]}}